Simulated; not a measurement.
{"material": "amorphous SiO₂/largely crystalline HfO₂ with an oxide layer of 50% Ba and 50% Ga", "family": "dipole layers between amorphous silica and largely crystalline hafnia", "design": {"dopant": "Ga", "codopant": "Ba", "share": 50}, "added_cations_1e14_per_cm2": {"Ba": 3.63, "Ga": 3.63}, "method": "Learned potentials made this structure. NEP89 quenched the two films, and PET-MAD relaxed them, and then, with every mass set to 25 u, melted the middle of the stack at 5000 K, held it at 3200 K for 4.5 ps, cooled it to 1400 K in 9 ps and then to 100 K, and relaxed it. r²SCAN at 500 eV (PAW, Γ point, dipole correction) then relaxed it for up to 12 steps, towards 0.12 eV/Å. Atoms tagged 0 stayed where the potentials put them, and those tagged 2 moved as one body. The undoped stacks' and crystalline oxides' values were calculated beforehand in the DFT code, with the same PAW files. A threshold shift is the vacuum step of a blank, which is the same stack with a layer of HfO₂, less this stack's.", "check_against_measurements": "This method missed its check: for six elements, differences between mean shifts were 0.32 V off, where 0.25 was allowed and predicting no change gives 0.44. That supports a large change's direction, and not its size. The other quantities are unchecked. No measured shift was compared for Ba. No measured shift was compared for Ga.", "limits": "There is no silicon channel, gate metal or fixed charge, and the layer was put at the interface by hand. The potentials have no explicit long-range electrostatics. PET-MAD's energies favour large dipoles more than r²SCAN's do, so it probably exaggerates differences between layers. The slab's free faces can set its gap. The melt's height is fixed by an assumed volume for each oxide, which the added thickness mostly repeats.", "note": "This is one small glass. Its step scatters from glass to glass by 0.6 to 1.2 V, depending on the layer, so only the mean of many is a prediction. A state's shares are as the DFT code divides it among the atoms, and another division would give other shares.", "zero_of_the_shifts": "The blank only adds HfO₂ to HfO₂, which should shift nothing, yet its vacuum step lies 0.26 ± 0.05 V from that of the stack with no layer, for an unknown cause. So the zero of these shifts is unsure by about that much, and those from the blank were mostly more negative than the measured ones.", "threshold_shift_of_all_cells_V": {"mean": -0.695, "standard_error": 0.082, "cells": 128, "mean_from_the_stack_with_no_layer": -0.43}, "r2SCAN": {"vacuum_step_hafnia_less_silica_eV": -1.332, "slab_gap_eV": 3.516, "highest_filled_state_shares": {"O": 0.93, "Si": 0.04, "Hf": 0.0, "Ga": 0.0, "Ba": 0.03}, "lowest_empty_state_shares": {"O": 0.57, "Si": 0.01, "Hf": 0.23, "Ga": 0.13, "Ba": 0.05}, "threshold_shift_V": 0.305, "largest_force_left_eV_per_angstrom": 0.067, "dopants": {"Ba": {"effective_coordination_number": 5.4, "oxygen_bond_angstrom": 2.734, "share_of_its_oxygens_on_Si": 0.62, "share_of_its_oxygens_on_Hf": 0.48}, "Ga": {"effective_coordination_number": 4.03, "oxygen_bond_angstrom": 1.881, "share_of_its_oxygens_on_Si": 0.14, "share_of_its_oxygens_on_Hf": 1.0}}, "Si_O_Si_bridges": 42, "oxygens_on_one_Si": 12, "O_O_bonds": 0}, "structure_from_the_learned_potentials": {"cell_angstrom": [10.5, 10.5, 29.0], "elements": "O Si O Si O O O O O O Si O Si O O O O Si O Si O O O Si O O Si O O O O Si Si Si O O Si O Si O O O O O O O Si Si Si O Si O Si Si O Si O O O O Si O Si Si O O O O O O Si O O Hf O O O O O O O Hf O O Hf O O Hf Hf Hf Hf O O O O O Hf O O O O O Hf O Hf Hf Hf O Hf O Hf Hf O O O Hf O Hf Hf O O O O Hf O O O O O O Hf O O Hf O O Hf O O Hf Hf O O O Ga Ba O O Ba O O Ga O Ba Ba O Ga O O O O Ga", "tags": "100011000101101101011011100110011111000111001110001001111000010000000100112112122211122211122211212112212121122112112112212212222112221121122211111111111111111111", "positions_angstrom": [[1.032, 3.35, 10.065], [8.499, 0.38, 6.433], [6.005, 5.307, 8.025], [9.253, 5.872, 6.968], [7.358, 1.618, 12.02], [6.852, 3.628, 10.086], [2.183, 1.842, 8.213], [8.112, 10.235, 7.876], [0.698, 2.908, 6.293], [6.478, 8.828, 9.089], [9.8, 2.844, 7.14], [10.173, 5.736, 10.42], [0.947, 1.918, 9.311], [5.594, 0.103, 7.406], [3.086, 3.299, 11.757], [9.024, 10.459, 10.868], [1.512, 9.627, 7.882], [6.643, 8.201, 10.548], [10.091, 1.973, 8.477], [9.433, 7.082, 9.82], [4.331, 4.058, 9.701], [7.318, 10.379, 5.421], [6.27, 0.867, 9.743], [3.925, 4.636, 11.199], [6.679, 9.439, 11.649], [7.854, 5.862, 6.135], [1.434, 7.113, 6.118], [3.61, 8.372, 12.46], [2.964, 8.42, 9.847], [1.994, 0.681, 5.853], [9.397, 4.352, 7.506], [8.963, 0.675, 16.441], [0.011, 9.827, 10.797], [2.078, 3.307, 13.086], [8.129, 0.121, 20.131], [5.3, 7.35, 10.773], [5.011, 2.874, 6.218], [5.503, 6.865, 5.917], [4.252, 7.87, 5.925], [8.033, 7.339, 10.633], [9.655, 4.895, 18.463], [0.995, 0.548, 10.206], [9.069, 6.907, 8.231], [4.816, 9.271, 5.209], [10.391, 8.413, 9.968], [10.478, 2.619, 17.718], [7.598, 3.218, 11.512], [2.5, 8.381, 8.274], [2.096, 2.129, 6.609], [8.59, 2.023, 6.41], [3.707, 7.528, 11.086], [5.71, 4.23, 5.637], [5.738, 3.947, 8.901], [0.053, 4.26, 11.021], [9.223, 3.338, 11.189], [7.833, 0.06, 11.963], [0.82, 4.348, 12.48], [1.685, 7.072, 7.738], [0.053, 6.23, 6.0], [9.991, 10.393, 6.127], [1.025, 9.971, 6.352], [1.092, 2.923, 19.988], [6.66, 10.376, 8.588], [6.28, 5.552, 6.424], [3.852, 8.416, 7.392], [5.303, 1.534, 5.336], [3.381, 3.003, 6.184], [5.571, 2.79, 7.762], [1.128, 8.597, 5.524], [1.35, 1.903, 13.375], [5.718, 0.02, 5.783], [2.946, 6.941, 5.433], [1.063, 0.332, 20.096], [4.077, 8.476, 14.53], [6.334, 9.321, 21.971], [4.669, 5.42, 20.02], [2.808, 7.941, 18.034], [6.331, 4.074, 21.972], [6.354, 7.968, 18.027], [8.084, 3.748, 23.783], [8.083, 8.999, 23.784], [4.581, 5.188, 22.266], [6.154, 4.272, 17.652], [4.593, 8.005, 19.882], [7.94, 9.261, 18.428], [9.832, 9.322, 21.967], [1.09, 1.306, 23.73], [8.082, 10.437, 22.257], [10.01, 1.524, 19.548], [1.13, 4.131, 18.393], [8.134, 3.784, 17.582], [9.835, 1.347, 21.776], [4.584, 1.306, 23.73], [2.83, 4.075, 21.973], [4.779, 2.64, 19.658], [7.953, 9.874, 16.23], [4.584, 10.436, 22.258], [3.081, 5.376, 18.055], [1.081, 3.746, 23.791], [2.871, 3.764, 14.398], [3.65, 6.769, 15.334], [6.333, 6.598, 21.781], [2.832, 7.852, 23.362], [9.339, 7.621, 17.872], [2.832, 2.599, 23.358], [3.06, 6.724, 19.653], [9.833, 2.601, 23.358], [6.288, 0.064, 18.245], [4.479, 9.416, 18.164], [1.078, 8.999, 23.785], [1.082, 5.186, 22.265], [9.538, 6.52, 19.623], [9.455, 7.956, 14.917], [2.835, 1.352, 21.77], [8.043, 7.974, 20.01], [2.876, 1.502, 19.626], [4.578, 3.746, 23.786], [6.321, 6.852, 19.709], [0.201, 9.473, 14.183], [9.836, 4.071, 21.972], [8.076, 1.309, 23.728], [8.431, 10.062, 13.43], [1.089, 6.558, 23.734], [1.081, 10.438, 22.257], [7.876, 5.459, 20.112], [2.837, 6.602, 21.778], [2.831, 9.326, 21.976], [9.832, 6.598, 21.781], [8.084, 6.558, 23.736], [1.1, 5.852, 19.915], [6.385, 1.4, 19.719], [6.331, 1.348, 21.772], [4.584, 8.995, 23.784], [6.334, 7.85, 23.362], [0.541, 9.468, 12.263], [3.031, 0.276, 18.106], [9.833, 7.854, 23.36], [0.86, 5.885, 16.589], [2.87, 2.96, 18.038], [6.331, 2.6, 23.356], [8.084, 5.188, 22.263], [4.583, 6.555, 23.74], [8.039, 2.555, 19.244], [4.554, 0.176, 20.158], [2.503, 6.642, 16.702], [2.442, 1.376, 15.832], [8.205, 2.119, 16.325], [2.015, 9.216, 14.755], [5.535, 4.923, 14.496], [7.454, 3.99, 12.897], [9.436, 0.244, 17.953], [9.655, 6.6, 16.307], [3.044, 6.031, 10.993], [9.5, 3.211, 14.189], [4.065, 0.902, 10.67], [4.43, 9.588, 16.138], [4.501, 4.06, 18.508], [8.593, 5.104, 16.026], [6.1, 8.094, 14.357], [5.084, 4.924, 12.192], [10.198, 0.57, 15.378], [7.674, 8.854, 14.689]]}, "structure_after_r2SCAN": {"cell_angstrom": [10.5, 10.5, 29.0], "elements": "O Si O Si O O O O O O Si O Si O O O O Si O Si O O O Si O O Si O O O O Si Si Si O O Si O Si O O O O O O O Si Si Si O Si O Si Si O Si O O O O Si O Si Si O O O O O O Si O O Hf O O O O O O O Hf O O Hf O O Hf Hf Hf Hf O O O O O Hf O O O O O Hf O Hf Hf Hf O Hf O Hf Hf O O O Hf O Hf Hf O O O O Hf O O O O O O Hf O O Hf O O Hf O O Hf Hf O O O Ga Ba O O Ba O O Ga O Ba Ba O Ga O O O O Ga", "tags": "100011000101101101011011100110011111000111001110001001111000010000000100112112122211122211122211212112212121122112112112212212222112221121122211111111111111111111", "positions_angstrom": [[1.024, 3.432, 9.984], [8.499, 0.38, 6.433], [6.005, 5.307, 8.025], [9.253, 5.872, 6.968], [7.285, 1.761, 11.982], [6.862, 3.69, 10.051], [2.183, 1.842, 8.213], [8.112, 10.235, 7.876], [0.698, 2.908, 6.293], [6.427, 8.835, 9.071], [9.8, 2.844, 7.14], [10.145, 5.816, 10.392], [0.937, 1.963, 9.308], [5.594, 0.103, 7.406], [3.037, 3.327, 11.7], [8.944, 10.577, 10.766], [1.512, 9.627, 7.882], [6.597, 8.243, 10.544], [10.091, 1.973, 8.477], [9.396, 7.149, 9.808], [4.31, 4.027, 9.668], [7.318, 10.379, 5.421], [6.342, 0.895, 9.737], [3.907, 4.638, 11.159], [6.605, 9.517, 11.592], [7.854, 5.862, 6.135], [1.434, 7.113, 6.118], [3.466, 8.417, 12.407], [2.949, 8.436, 9.83], [1.994, 0.681, 5.853], [9.397, 4.352, 7.506], [8.611, 0.916, 16.214], [-0.079, 9.914, 10.758], [1.993, 3.394, 12.991], [7.643, 0.451, 19.903], [5.266, 7.389, 10.815], [5.011, 2.874, 6.218], [5.503, 6.865, 5.917], [4.252, 7.87, 5.925], [7.999, 7.401, 10.63], [9.189, 5.238, 18.235], [0.97, 0.6, 10.209], [9.069, 6.907, 8.231], [4.816, 9.271, 5.209], [10.327, 8.497, 9.931], [9.886, 2.998, 17.492], [7.606, 3.333, 11.483], [2.5, 8.381, 8.274], [2.096, 2.129, 6.609], [8.59, 2.023, 6.41], [3.662, 7.552, 11.064], [5.71, 4.23, 5.637], [5.738, 3.947, 8.901], [0.028, 4.33, 10.94], [9.222, 3.383, 11.099], [7.727, 0.204, 11.829], [0.794, 4.461, 12.383], [1.685, 7.072, 7.738], [0.053, 6.23, 6.0], [9.991, 10.393, 6.127], [1.025, 9.971, 6.352], [0.593, 3.223, 19.741], [6.66, 10.376, 8.588], [6.28, 5.552, 6.424], [3.852, 8.416, 7.392], [5.303, 1.534, 5.336], [3.381, 3.003, 6.184], [5.571, 2.79, 7.762], [1.128, 8.597, 5.524], [1.228, 2.003, 13.241], [5.718, 0.02, 5.783], [2.946, 6.941, 5.433], [0.58, 0.639, 19.87], [3.802, 8.595, 14.446], [5.853, 9.67, 21.734], [4.223, 5.733, 19.777], [2.399, 8.178, 17.757], [5.851, 4.424, 21.735], [5.902, 8.268, 17.797], [7.604, 4.098, 23.546], [7.603, 9.349, 23.547], [4.101, 5.538, 22.029], [5.72, 4.442, 17.363], [4.128, 8.316, 19.661], [7.483, 9.578, 18.201], [9.352, 9.672, 21.731], [0.61, 1.655, 23.494], [7.602, 10.787, 22.021], [9.519, 1.843, 19.341], [0.658, 4.438, 18.16], [7.758, 3.997, 17.342], [9.355, 1.697, 21.54], [4.104, 1.655, 23.493], [2.349, 4.425, 21.736], [4.293, 2.95, 19.388], [7.597, 10.116, 16.014], [4.103, 10.786, 22.022], [2.636, 5.615, 17.85], [0.6, 4.096, 23.554], [2.721, 3.883, 14.319], [3.439, 6.877, 15.242], [5.852, 6.948, 21.544], [2.352, 8.202, 23.125], [8.918, 7.917, 17.656], [2.352, 2.949, 23.121], [2.606, 7.016, 19.41], [9.352, 2.951, 23.122], [5.834, 0.374, 18.01], [4.053, 9.685, 17.976], [0.598, 9.349, 23.548], [0.602, 5.536, 22.028], [9.074, 6.841, 19.404], [9.137, 8.114, 14.77], [2.355, 1.702, 21.534], [7.579, 8.299, 19.782], [2.387, 1.787, 19.378], [4.098, 4.096, 23.549], [5.864, 7.162, 19.488], [-0.077, 9.604, 14.128], [9.355, 4.421, 21.735], [7.595, 1.659, 23.491], [8.286, 10.199, 13.306], [0.608, 6.908, 23.498], [0.601, 10.788, 22.02], [7.402, 5.783, 19.881], [2.357, 6.952, 21.541], [2.351, 9.676, 21.739], [9.352, 6.947, 21.544], [7.604, 6.907, 23.499], [0.644, 6.159, 19.676], [5.903, 1.723, 19.481], [5.85, 1.698, 21.535], [4.103, 9.345, 23.547], [5.853, 8.199, 23.126], [0.376, 9.548, 12.241], [2.562, 0.496, 17.92], [9.352, 8.204, 23.123], [0.466, 6.073, 16.368], [2.346, 3.194, 17.79], [5.85, 2.95, 23.119], [7.604, 5.537, 22.026], [4.102, 6.905, 23.503], [7.57, 2.875, 19.051], [4.103, 0.5, 19.926], [2.109, 6.866, 16.442], [2.325, 1.536, 15.615], [7.824, 2.338, 16.051], [1.704, 9.187, 14.71], [5.603, 5.279, 14.414], [7.535, 4.18, 12.826], [9.0, 0.542, 17.766], [9.258, 6.81, 16.164], [3.043, 6.04, 10.959], [9.501, 3.484, 14.196], [4.036, 1.053, 10.456], [4.077, 9.872, 15.94], [4.048, 4.338, 18.211], [8.159, 5.36, 15.817], [5.839, 8.22, 14.279], [5.102, 4.881, 12.114], [9.928, 0.769, 15.258], [7.407, 9.031, 14.503]]}, "run_times": ["melt and quench of 2 cells with the learned potential PET-MAD, 64 runs (162 atoms): 2,363 to 5,085 s each on 4 vCPUs (AMD EPYC, Intel Xeon).", "r²SCAN relaxation, 128 runs (162 atoms): 105 to 721 s each on 16 vCPUs (AMD EPYC, Intel Xeon).", "HSE06 single point, 4 runs (162 atoms): 420 to 1,134 s each on 16 vCPUs (AMD EPYC, Intel Xeon)."]}